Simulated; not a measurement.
{"formula": "SrNiCuSi", "space_group": "P-3m1", "property": "orbital make-up of the electronic states", "method": {"name": "r²SCAN, with Löwdin's projections of the states", "program": "our DFT code", "known_error": "In our tests on 61 crystals, our DFT code and VASP agreed within 0.05 eV on a centre and 1 point on a share nine times in ten, but another choice of orbitals often changes a share by 10 to 60% of itself, and typically moves a centre by 0.1 eV, or by 0.3 for an early metal's d and 0.7 for a metal's p."}, "notes": ["Our DFT code projects the states on free atoms' orbitals, made orthogonal by Löwdin's method, and our own script averages over energy, so counts and shares are approximate.", "A shell's centre is the mean energy of the middle 80% of its filled states, over all its element's atoms, and its marks are the means around their 10% and 90% points. Its count includes its share of the bonds, so a formally empty shell has one too.", "Energies are from the Fermi level, and states are counted down to −12 eV, or −17 for Si 3p. A shell may have gaps between its marks, so its centre is a mean and needn't be a level. Weight in a distant band can pull a mark far out, and the centre too.", "Densities of states are of both spins, and are converged to about 5%, except beside narrow peaks and in dips. Those at the Fermi level are averaged over about 0.1 eV, so beside a steep edge they take in its tail.", "The rest of the states lies in shells that aren't named, such as most elements' outer s, or in no orbital, as between the atoms. Most metals' empty p shells aren't projected on, so their neighbours' counts and shares take in part of that weight.", "The empty d shell of Sr is projected on for the shares, and not for the counts.", "The d shell of Sr is wide enough to take in part of the neighbours' states, so its weight at the Fermi level can be too high."], "structure": {"cell": {"a": 4.062, "c": 10.561}, "sites": [["Sr", "2d", "1/3", "2/3", 0.2439], ["Ni", "2d", "1/3", "2/3", 0.9656], ["Cu", "2d", "1/3", "2/3", 0.5342], ["Si", "1a", 0, 0, 0], ["Si", "1b", 0, 0, 0.5]], "relaxed_in": "r²SCAN", "starting_structure": "a calculated one from the Open Quantum Materials Database"}, "values": {"filled_shells": {"Ni 3d": {"electrons_per_atom": 9.0, "centre_eV": -1.89, "lower_mark_eV": -3.4, "upper_mark_eV": -0.8}, "Cu 3d": {"electrons_per_atom": 9.8, "centre_eV": -3.71, "lower_mark_eV": -4.9, "upper_mark_eV": -2.7}, "Si 3p": {"electrons_per_atom": 3.7, "centre_eV": -3.29, "lower_mark_eV": -5.8, "upper_mark_eV": -0.7}}, "states_at_the_fermi_level_per_eV_per_atom": 0.38, "mean_states_per_eV_per_atom_in_ranges_from_the_fermi_level": {"−1.5 to 0 eV": 0.84, "−0.3 to 0 eV": 0.48, "0 to 0.3 eV": 0.34, "0 to 1.5 eV": 0.46}, "shares_at_the_fermi_level_percent": {"Ni 3d": 32, "Sr 4d": 23, "Si 3p": 19, "Cu 3d": 5, "the rest": 21}, "states_at_the_fermi_level_per_eV_per_atom_of_its_element": {"Sr 4d": 0.35, "Ni 3d": 0.49, "Cu 3d": 0.07, "Si 3p": 0.3}}, "ground_state": {"method": "r²SCAN", "program": "our DFT code", "energy_above_hull_meV_per_atom": 10, "magnetic_order": "none"}, "notes_on_the_results": {"notes": ["Within 1.5 eV of the Fermi level the density of states, per eV and atom and averaged over about 0.1 eV, is highest (1.69) at −1.05 eV. It stays above half of that from −2.68 to −0.78 eV, which reaches beyond those 1.5 eV. Within 1.5 eV of the Fermi level it is lowest (0.33) at +1.35 eV."]}, "run_times": {"this_property": ["Our DFT code, r²SCAN single point with density of states, 2 runs (8 atoms, 400 k-points, 2,527-point k-mesh for the density of states): 10 to 13 s each on 16 vCPUs (AMD EPYC).", "Of these, the runs added for the analysis of the shells (methods run: r²SCAN) used 2.7 vCPU-minutes.", "Of these, the runs added for the analysis of the Fermi level (methods run: r²SCAN) used 3.5 vCPU-minutes.", "A calculation may also rest on runs that weren't added for it."]}}